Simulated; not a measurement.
{"series": "Responses to fields and strains: ZrO2 with 2n Y on cation sites and n anion vacancies, in a cell of 32 formula units, with the dopants in quasi-random arrangement 3, stress-free", "what_changes": "the number n", "about": "These values are gathered from the members' own records, and the series may have further members that aren't given here. A pair of members is compared in the methods that have both. The methods disagree on it if two put it in opposite orders, each by more than any stated margin, and it's otherwise too close to tell if one is within that margin. Signs are counted likewise. A percentage is null where the mean size is within the margin. Agreement between methods doesn't show that they're right.", "quantities": [{"quantity": "the polar phase's mean static permittivity", "methods_and_checks": ["DFT, for one domain at 0 K, from structures that the learned potential PET-MAD proposed. Each functional has its own relaxations. Against measurements, the static permittivity of stress-free cells in r²SCAN+rVV10 had errors of −31 to +145% (8 values) in HfO2 and its alloys and −11 to +27% (6 values) in ZrO2 and its alloys."], "members": [{"member": "n = 0 (Zr32O64)", "r²SCAN+rVV10": 25.0, "r²SCAN": 25.8, "PBEsol": 26.4, "LDA": 24.5, "HSE06": 24.8}, {"member": "n = 1 (Zr30Y2O63)", "r²SCAN+rVV10": 25.3, "r²SCAN": 26.0, "PBEsol": 26.5, "LDA": 25.1, "HSE06": 25.0}, {"member": "n = 2 (Zr28Y4O62)", "r²SCAN+rVV10": 25.6, "r²SCAN": 26.2, "PBEsol": 27.1, "LDA": 26.1, "HSE06": 25.3}], "agreement": {"margin": 0.3, "all methods": {"on_each_member's_sign": {"disagree": 0}, "on_each_pair's_order": {"agree": 1, "disagree": 0, "too_close_to_tell": 2}}, "r²SCAN against r²SCAN+rVV10": {"on_each_member's_sign": {"disagree": 0}, "on_each_pair's_order": {"agree": 1, "disagree": 0, "too_close_to_tell": 2}, "mean_difference": 0.7, "mean_absolute_difference_as_percent_of_the_mean_size": 2.8, "mean_absolute_difference_in_changes_between_members_as_percent_of_their_mean_size": 33.3}, "PBEsol against r²SCAN+rVV10": {"on_each_member's_sign": {"disagree": 0}, "on_each_pair's_order": {"agree": 1, "disagree": 0, "too_close_to_tell": 2}, "mean_difference": 1.37, "mean_absolute_difference_as_percent_of_the_mean_size": 5.4, "mean_absolute_difference_in_changes_between_members_as_percent_of_their_mean_size": 50.0}, "LDA against r²SCAN+rVV10": {"on_each_member's_sign": {"disagree": 0}, "on_each_pair's_order": {"agree": 1, "disagree": 0, "too_close_to_tell": 2}, "mean_difference": -0.0667, "mean_absolute_difference_as_percent_of_the_mean_size": 1.6, "mean_absolute_difference_in_changes_between_members_as_percent_of_their_mean_size": 166.7}, "HSE06 against r²SCAN+rVV10": {"on_each_member's_sign": {"disagree": 0}, "on_each_pair's_order": {"agree": 1, "disagree": 0, "too_close_to_tell": 2}, "mean_difference": -0.267, "mean_absolute_difference_as_percent_of_the_mean_size": 1.1, "mean_absolute_difference_in_changes_between_members_as_percent_of_their_mean_size": 16.7}}}, {"quantity": "the polar phase's e33, in C/m²", "methods_and_checks": ["DFT, for one domain at 0 K, from structures that the learned potential PET-MAD proposed. Each functional has its own relaxations. Signs are for an axis along the polarisation, as counted from the fluorite structure. This quantity wasn't checked against measurements in HfO2 or ZrO2."], "members": [{"member": "n = 0 (Zr32O64)", "r²SCAN+rVV10": -1.66, "r²SCAN": -1.48, "PBEsol": -1.56, "LDA": -1.78, "HSE06": -1.41}, {"member": "n = 1 (Zr30Y2O63)", "r²SCAN+rVV10": -1.32, "r²SCAN": -1.13, "PBEsol": -1.24, "LDA": -1.44, "HSE06": -1.03}, {"member": "n = 2 (Zr28Y4O62)", "r²SCAN": -0.95, "PBEsol": -0.99, "LDA": -0.99, "HSE06": -0.87}]}, {"quantity": "the polar phase's d33 with its plane clamped, in pm/V", "methods_and_checks": ["DFT, for one domain at 0 K, from structures that the learned potential PET-MAD proposed. Each functional has its own relaxations. Signs are for an axis along the polarisation, as counted from the fluorite structure. This quantity wasn't checked against measurements in HfO2 or ZrO2."], "members": [{"member": "n = 0 (Zr32O64)", "r²SCAN+rVV10": -4.43, "r²SCAN": -3.9, "PBEsol": -4.29, "LDA": -4.76, "HSE06": -3.56}, {"member": "n = 1 (Zr30Y2O63)", "r²SCAN+rVV10": -3.48, "r²SCAN": -2.97, "PBEsol": -3.39, "LDA": -3.79, "HSE06": -2.61}, {"member": "n = 2 (Zr28Y4O62)", "r²SCAN": -2.64, "PBEsol": -2.85, "LDA": -2.67, "HSE06": -2.34}]}, {"quantity": "the tetragonal phase's mean static permittivity", "methods_and_checks": ["DFT, for one domain at 0 K, from structures that the learned potential PET-MAD proposed. Each functional has its own relaxations. Against measurements, the static permittivity of stress-free cells in r²SCAN+rVV10 had errors of −31 to +145% (8 values) in HfO2 and its alloys and −11 to +27% (6 values) in ZrO2 and its alloys."], "members": [{"member": "n = 0 (Zr32O64)", "r²SCAN+rVV10": 48.7, "r²SCAN": 56.8, "PBEsol": 51.5, "LDA": 40.2, "HSE06": 52.3}, {"member": "n = 1 (Zr30Y2O63)", "r²SCAN+rVV10": 40.8, "r²SCAN": 46.6, "PBEsol": 43.3, "LDA": 35.7, "HSE06": 43.4}, {"member": "n = 2 (Zr28Y4O62)", "r²SCAN+rVV10": 34.1, "r²SCAN": 41.7, "PBEsol": 36.1, "LDA": 31.9, "HSE06": 40.2}], "agreement": {"margin": 0.4, "all methods": {"on_each_member's_sign": {"disagree": 0}, "on_each_pair's_order": {"disagree": 0}}, "r²SCAN against r²SCAN+rVV10": {"on_each_member's_sign": {"disagree": 0}, "on_each_pair's_order": {"disagree": 0}, "mean_difference": 7.17, "mean_absolute_difference_as_percent_of_the_mean_size": 17.4, "mean_absolute_difference_in_changes_between_members_as_percent_of_their_mean_size": 15.8}, "PBEsol against r²SCAN+rVV10": {"on_each_member's_sign": {"disagree": 0}, "on_each_pair's_order": {"disagree": 0}, "mean_difference": 2.43, "mean_absolute_difference_as_percent_of_the_mean_size": 5.9, "mean_absolute_difference_in_changes_between_members_as_percent_of_their_mean_size": 5.5}, "LDA against r²SCAN+rVV10": {"on_each_member's_sign": {"disagree": 0}, "on_each_pair's_order": {"disagree": 0}, "mean_difference": -5.27, "mean_absolute_difference_as_percent_of_the_mean_size": 12.8, "mean_absolute_difference_in_changes_between_members_as_percent_of_their_mean_size": 43.2}, "HSE06 against r²SCAN+rVV10": {"on_each_member's_sign": {"disagree": 0}, "on_each_pair's_order": {"disagree": 0}, "mean_difference": 4.1, "mean_absolute_difference_as_percent_of_the_mean_size": 10.0, "mean_absolute_difference_in_changes_between_members_as_percent_of_their_mean_size": 24.0}}}, {"quantity": "the monoclinic phase's mean static permittivity", "methods_and_checks": ["DFT, for one domain at 0 K, from structures that the learned potential PET-MAD proposed. Each functional has its own relaxations. Against measurements, the static permittivity of stress-free cells in r²SCAN+rVV10 had errors of −31 to +145% (8 values) in HfO2 and its alloys and −11 to +27% (6 values) in ZrO2 and its alloys."], "members": [{"member": "n = 0 (Zr32O64)", "r²SCAN+rVV10": 19.8, "r²SCAN": 20.1, "PBEsol": 20.6, "LDA": 19.5, "HSE06": 19.2}, {"member": "n = 1 (Zr30Y2O63)", "r²SCAN+rVV10": 19.4, "r²SCAN": 19.8, "PBEsol": 20.3, "LDA": 19.1, "HSE06": 19.0}, {"member": "n = 2 (Zr28Y4O62)", "r²SCAN+rVV10": 19.0, "r²SCAN": 19.4, "PBEsol": 19.8, "LDA": 18.6, "HSE06": 18.7}], "agreement": {"margin": 0.2, "all methods": {"on_each_member's_sign": {"disagree": 0}, "on_each_pair's_order": {"agree": 2, "disagree": 0, "too_close_to_tell": 1}}, "r²SCAN against r²SCAN+rVV10": {"on_each_member's_sign": {"disagree": 0}, "on_each_pair's_order": {"disagree": 0}, "mean_difference": 0.367, "mean_absolute_difference_as_percent_of_the_mean_size": 1.9, "mean_absolute_difference_in_changes_between_members_as_percent_of_their_mean_size": 12.5}, "PBEsol against r²SCAN+rVV10": {"on_each_member's_sign": {"disagree": 0}, "on_each_pair's_order": {"disagree": 0}, "mean_difference": 0.833, "mean_absolute_difference_as_percent_of_the_mean_size": 4.3, "mean_absolute_difference_in_changes_between_members_as_percent_of_their_mean_size": 12.5}, "LDA against r²SCAN+rVV10": {"on_each_member's_sign": {"disagree": 0}, "on_each_pair's_order": {"disagree": 0}, "mean_difference": -0.333, "mean_absolute_difference_as_percent_of_the_mean_size": 1.7, "mean_absolute_difference_in_changes_between_members_as_percent_of_their_mean_size": 12.5}, "HSE06 against r²SCAN+rVV10": {"on_each_member's_sign": {"disagree": 0}, "on_each_pair's_order": {"agree": 2, "disagree": 0, "too_close_to_tell": 1}, "mean_difference": -0.433, "mean_absolute_difference_as_percent_of_the_mean_size": 2.2, "mean_absolute_difference_in_changes_between_members_as_percent_of_their_mean_size": 37.5}}}]}